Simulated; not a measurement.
{"formula": "Li2ZrTeO6", "space_group": "R3", "property": "band gap under pressure", "method": {"name": "r²SCAN, from cells of slightly less and more volume with the shape and atoms relaxed, at 0 K", "program": "dft", "known_error": "In our tests of r²SCAN on nine mostly stiff crystals without moments, the gap's dE/d ln V was on average 1.0 eV from the measured one and its dE/dP 7 meV per GPa, though a soft crystal's error per GPa can be many times that."}, "notes": ["The slopes leave out spin–orbit coupling, which can change them.", "The remaining notes are on the crystal's structure and ground state.", "The gap in r²SCAN is typically 20 to 30% too narrow, by our tests."], "caution": "The crystal's structure or ground state is in some doubt; see the notes after the results.", "structure": {"cell": {"a": 5.167, "c": 13.898}, "sites": [["Li", "3a", 0, 0, 0], ["Li", "3a", 0, 0, 0.5111], ["Zr", "3a", 0, 0, 0.7254], ["Te", "3a", 0, 0, 0.2211], ["O", "9b", 0.0359, 0.7083, 0.2951], ["O", "9b", 0.048, 0.3608, 0.8025]], "relaxed_in": "r²SCAN", "starting_structure": "a measured one from the Crystallography Open Database"}, "values": {"gap_slope_with_pressure_meV_per_GPa": 34.3, "gap_slope_with_log_volume_eV": -4.58, "least_direct_gap_slope_with_log_volume_eV": -6.07, "hydrostatic_bulk_modulus_GPa": 134}, "ground_state": {"method": "r²SCAN", "program": "dft", "energy_above_hull_meV_per_atom": 0, "band_gap_eV": 3.74, "band_gap_with_spin_orbit_eV": 3.75, "magnetic_order": "none"}, "notes_on_the_results": {"notes": ["With 2% less and more volume (steps of 0.02 in ln V), and the shape and atoms relaxed, the pressure changes by +2.78 and −2.57 GPa, which is a bulk modulus of 134 GPa. Each 1% of volume changes a by 0.37% and c by 0.25%.", "The r²SCAN gap changes by +91 meV when squeezed and by −92 meV when stretched, so dE/d ln V is −4.58 eV and dE/dP is 34.3 meV per GPa.", "The least direct gap changes by +118 meV when squeezed and by −124 meV when stretched, so its dE/d ln V is −6.07 eV and its dE/dP is 45.4 meV per GPa.", "The remaining notes are on the crystal's structure and ground state.", "The crystal's relaxation moved far from the starting structure."]}, "run_times": {"this_property": ["r²SCAN relaxation in a fixed cell, 5 runs (10 atoms, 7×7×7 k-mesh): from 7 s (1 step) to 19 s (7 steps) on 16 vCPUs (AMD EPYC), summing to 66 s.", "r²SCAN single point with band energies, 3 runs (10 atoms, 98 k-points): from 12 s (bands at 42 k-points) to 12 s (bands at 52 k-points) on 4 vCPUs (AMD EPYC), summing to 36 s.", "Together these used 20 vCPU-minutes."]}}